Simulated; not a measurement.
{"formula": "NiRh2S4", "space_group": "Fd-3m", "property": "Bader charges", "method": {"name": "r²SCAN, with Bader's analysis of the density", "program": "our DFT code", "known_error": "In our tests on over 100 crystals, our DFT code's and VASP's mean charges of an element differed by 0.01 e in the median, and by about 0.3 e at most, in perchlorates, where our DFT code's match a calculation with all the electrons."}, "notes": ["A Bader charge is not an oxidation state: in a salt it's usually smaller, and in an alloy it also counts how the atoms share the space.", "Our own script averages the atoms' charges, and gives any maximum of the density on a bond between two like atoms of a non-metal or metalloid to those atoms.", "Electrons between the atoms, as in an electride, count as an atom's unless the density has a maximum there.", "The remaining notes are on the crystal's structure and ground state.", "Without a U, r²SCAN can turn an insulating sulfide or selenide with moments into a metal, as r²SCAN did GaV₄S₈ in our tests, though most such metals had no gap in HSE06 either."], "caution": "The crystal's structure or ground state is in some doubt; see the notes after the results.", "structure": {"origin_choice": 2, "cell": {"a": 9.682}, "sites": [["Ni", "8a", 0.125, 0.125, 0.125], ["Rh", "16d", 0.5, 0.5, 0.5], ["S", "32e", 0.2554, 0.2554, 0.2554]], "relaxed_in": "r²SCAN", "starting_structure": "a calculated one from the Materials Project"}, "values": {"mean_charges_e": {"Ni": 0.58, "Rh": 0.6, "S": -0.44}, "mean_basin_volumes_Å3": {"Ni": 12.9, "Rh": 13.5, "S": 18.4}}, "ground_state": {"method": "r²SCAN", "program": "our DFT code", "energy_above_hull_meV_per_atom": 0, "magnetic_order": "antiferromagnetic"}, "notes_on_the_results": {"notes": ["The remaining notes are on the crystal's structure and ground state.", "Only some starts reach its moments, and DFT often gives such a metal moments that the real one lacks, so this one's may not be real."]}, "run_times": {"this_property": ["Our DFT code, r²SCAN single point with Bader charges (28 atoms, 256 k-points, spin-polarised): 84 s on 16 vCPUs (AMD EPYC)."]}}